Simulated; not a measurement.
{"formula": "Ca2NiAu", "space_group": "Amm2", "property": "optical response and colour of a metal", "method": {"name": "r²SCAN", "program": "dft", "known_error": "In our tests on 21 metals, its reflectance near 633 nm missed the measured one by 4 percentage points in the median, but by 19 to 28 in copper, TiN and AuAl₂, and in an earlier test by 38 in VN."}, "notes": ["The spectrum is that of independent particles, without local fields or spin–orbit coupling. The free electrons' damping isn't calculated, but taken as 0.1 eV. The transitions between bands are smeared by 0.1 eV, and their lifetimes, which would smooth peaks and dips, are left out.", "A reflectance is a flat surface's at normal incidence, and the colour is that of its mirror reflection in daylight. They and ε are means over polarisations. The film is free-standing and has that mean ε, and the sunlight is AM1.5G. The sphere is far smaller than the wavelength, and a value for a range is a mean over photon energy.", "r²SCAN puts the filled d bands of Au too high, so any transitions from them begin too low, in a true metal by some tenths of an eV.", "The lowest plasmon is taken as the first energy at which ε₁ rises through zero with an ε₂ under 2, or under 5 if that zero is sharp. The strongest peak of energy loss can lie far higher."], "structure": {"cell": {"a": 4.262, "b": 4.127, "c": 10.695}, "sites": [["Ca", "2a", 0, 0, 0], ["Ca", "2b", 0.5, 0, 0.2863], ["Ni", "2a", 0, 0, 0.7074], ["Au", "2b", 0.5, 0, 0.5771]], "relaxed_in": "r²SCAN", "starting_structure": "a calculated one from the Alexandria database"}, "values": {"unscreened_plasma_energy_of_free_electrons_eV": 3.95, "least_unscreened_plasma_energy_over_polarisations_eV": 2.88, "polarisation_of_plasmon_and_onset": "along a", "lowest_plasmon_eV": 7.52, "interband_onset_eV": null, "reflectance_percent": {"450 nm": 54, "550 nm": 56, "633 nm": 55, "650 nm": 55}, "permittivity_at_633_nm": {"ε1": -3.9, "ε2": 16}, "interband_ε2": {"0.5 eV": 14, "0.75 eV": 31, "1 eV": 26, "1.25 eV": 21, "1.5 eV": 20, "2 eV": 15, "3 eV": 8.3, "5 eV": 3.2}, "plasmonic_quality_−ε1/ε2_at_633_nm": 0.25, "colour_CIELAB": {"L*": 79, "a*": 0, "b*": 1, "C*": 1}, "sunlight_absorbed_by_an_opaque_piece_percent": 42, "daylight_through_a_10_nm_film_percent": 32, "width_of_hyperbolic_range_eV": 0.0, "absorption_of_a_small_sphere_in_water_um2_per_um3": {"400 to 700 nm": 23, "700 to 1350 nm": 6.8}, "mean_interband_ε2_from_800_to_2500_nm": 24}, "ground_state": {"method": "r²SCAN", "program": "dft", "energy_above_hull_meV_per_atom": 74, "magnetic_order": "none"}, "notes_on_the_results": {"notes": ["The free electrons' plasma energy is 3.95 eV (5.0 along a, 3.7 along b and 2.9 along c). The plasmon is given for light polarised along a, where the crystal conducts best. That polarisation's ε₁ first rises through zero at 5.02 eV, but with an ε₂ of 2.1 that is too damped to count as a plasmon. With such a loss a zero counts only if its width is under a fifth of its energy, and this one's width is more than that energy. The lowest zero that is sharp, or has little loss, is the plasmon at 7.52 eV. By axis, the lowest plasmons are: 7.52 eV (a zero at 5.02 eV is too damped) along a, 3.95 eV (a zero at 1.14 eV is too damped) along b and none under 8 eV (a zero at 0.45 eV is too damped) along c.", "Up to 8 eV, the mean ε₂ of the transitions between bands has local peaks of 33 at 0.8 eV and 4.0 at 5.6 eV. For light polarised along a, the ε₂ of the transitions between bands is already over 1 at 0.3 eV, the lowest energy that is looked at, so no onset is given. A clear window, in which it stays under 1 just above the plasmon, is looked for only where the plasmon lies under 5 eV.", "At 633 nm, by axis, ε is −11 + 18i along a, −1.7 + 14i along b and 0.82 + 16i along c. Depending on the polarisation, it reflects 66% along a, 51% along b and 49% along c, a contrast of 17 points.", "Between 0.5 and 5 eV, a small sphere of it in water absorbs with its most prominent peak at 4.09 eV, where its cross-section for each volume is 124 μm² per μm³ and ε is −3.1 + 2.0i for the polarisation that absorbs most. The sphere's plasmon needs ε₁ near −3.5 and a small ε₂.", "From 3.95 eV to 5.01 eV, ε₁ is negative for one polarisation and positive for another, and that is the widest of several such stretches. But to count as hyperbolic it has to be larger in size than ε₂ in both, and no such range is 0.05 eV wide. Within that stretch it comes nearest at 4.56 eV, where ε is −1.3 + 1.8i along a, 1.8 + 3.1i along b and −0.58 + 2.8i along c."]}, "run_times": {"this_property": ["r²SCAN single point with independent-particle optics (4 atoms, 672 k-points, 336-point k-mesh for the optics, 72 bands, k·p interpolation between the k-points): 50 s on 4 vCPUs (AMD EPYC)."]}}